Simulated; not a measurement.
{"step": "Ti(CH3)Cl3* + SiH3* → Ti(CH3)Cl2* + SiH3Cl*", "face": "Ti₅Si₃(0001)", "about": "Part of a network of reactions for the thermal atomic layer deposition of Ti5Si3 on itself. The slab was cut from the crystal at rev-vdW-DF2's lattice (a = 7.444, c = 5.105 Å), and is 7.7 Å thick, with its lowest 53% of atoms held and Si and Ti outermost. In rev-vdW-DF2 it had the lowest surface energy of 13 endings of 3 low-index faces that aren't polar, each in its smallest cell, at chemical potentials midway between those of the film's equilibria with its two neighbouring solids. It's a magnet in rev-vdW-DF2, with up to 0.3 μB on an atom, and the learned potentials that proposed its structures take no spin. In rev-vdW-DF2's tests of this slab with Cl, CO and an adatom, a finer k-mesh than the energies' moved an energy of adsorption by up to 0.005 eV (0.2%), and more held layers by 0.08 eV (3.8%), where the percentages are of those energies' mean size. The moments lie in the slab's held underside, and the calculated crystal has none. They vary by a few μB a cell with the method and the k-mesh, at little cost in energy. r²SCAN+rVV10 would make the clean slab a stronger magnet, and 10 meV an atom lower than without spin, but that state isn't used.", "method": "Plane-wave PAW DFT in our DFT code. rev-vdW-DF2 made the structures and vibrations, from starts that learned potentials proposed, and r²SCAN+rVV10, optB88-vdW and RPBE are single points on those structures. optB88-vdW is close kin to rev-vdW-DF2, so their agreement shows little, and RPBE has no dispersion, so it binds large fragments too weakly. A star marks what is adsorbed. Each fragment is alone in its cell on a clean face, where a film that grows is crowded and rough. Energies are electronic, with no zero-point energy unless they say so. The slab is Ti54Si36, with its lowest 48 atoms held, in a cell of 1.44 nm² by 25 Å, with a dipole correction. Its k-mesh is 2×2 shifted for structures and 3×3 shifted for energies, which are extrapolated from a Gaussian smearing of 0.2 eV. Each energy had a search for lower electronic states. rev-vdW-DF2's also tested for a magnet, and the other methods have spin only where it found one. Wavenumbers are with the slab held still, so by the reduced mass the stretch of a bond to one of its atoms is too low, by up to about half where that atom is much the lighter. Reactants and products are each at their lowest found, and apart, from runs that aren't among those timed here. For a metal complex that any cycle doses, a whole silane, H2, O2, O3 and N2O, that is only among the forms in which it lands from the gas. Atoms count as bonded within 1.22 times the sum of their covalent radii plus 0.1 Å, and hollows of different stacking aren't told apart.", "search": "The learned potential PET-MAD began 36 scans and 80 guesses with the bonds half made, and refined the lowest, which it also tried at 24 other places. Another learned potential climbed from 32 copies of the lowest tops. DFT tried 1 of the lowest paths, and a lower one may exist. Moves between sites and conformers are taken to be faster than the step. One calculator jumped between all these structures, which is the likely cause of any warning on its trajectory's energy.", "known_errors": ["Against 15 barriers of small molecules on Ru, Rh, Ir and NiAl, derived from measurements (three are those of functionals that match molecular beams, one of them RPBE), the mean absolute error was 0.41 eV (46% of the mean size) in rev-vdW-DF2, 0.50 (55%) in r²SCAN+rVV10, 0.35 (39%) in optB88-vdW and 0.16 (18%) in RPBE. On average rev-vdW-DF2 put the 7 from the gas 0.56 eV (77%) too low, the 5 splittings on the surface 0.29 eV (31%) too low and the 3 recombinations 0.28 eV (22%) too high. In rev-vdW-DF2, 29 differences between them of over 0.2 eV (0.87 on average) were 58% off, and 86% had the right sign. So rev-vdW-DF2 missed our pass mark (0.2 eV and 25%, with differences under 50% off and 85% right in sign). RPBE met it. Trends between faces are barely tested. No measured case had a halogen, a precursor or a large ligand, or was on Mo or a silicide.", "In all 26 whole reactions that were checked against tabulated enthalpies (of metal halides, carbonyls and RuO₄), all four methods put the way from the gaseous precursor to the film too far uphill, by a mean 1.6 to 1.9 eV a molecule (47% to 57% of the mean size). Their spread doesn't show this error, and how it's shared among the steps is unknown.", "A random 162 steps were searched again on PET-MAD alone, about three times as hard and from another seed. In rev-vdW-DF2 its top was over 0.1 eV lower (about 14% of a typical barrier) in 24, and that much higher in 11. Only 10 of the lower ones were converged saddles that lead to the products, and those were at most 0.5 eV lower.", "As a test of the program alone, VASP made r²SCAN+rVV10 single points on the same structures for 1099 steps of smaller fragments without spin. Its barriers differed from our DFT code's by a mean 0.004 eV (0.6% of their mean size), and by at most 0.03."], "outcome": "In DFT a rough band between a minimum of the reactants and one of the products showed no saddle above both, so the top is the highest minimum on it.", "top_above_the_reactants_eV": {"rev-vdW-DF2": 1.15, "r²SCAN+rVV10": 1.18, "optB88-vdW": 1.12, "RPBE": 1.22, "range": "0.10 eV, 9% of their mean size (0.06 eV without RPBE)"}, "reaction_energy_eV": {"rev-vdW-DF2": -0.38, "r²SCAN+rVV10": -0.41, "optB88-vdW": -0.32, "RPBE": -0.3, "range": "0.11 eV, 31% of their mean size (0.09 eV without RPBE)", "signs": "agree"}, "rates": {"about": "By transition-state theory, at kT/h over the highest in free energy of the top and the two sides, with no tunnelling, diffusion or count of equivalent paths. Where two fragments meet, a constant is per site, and is to be multiplied by both coverages. The adsorbate's atoms vibrate harmonically on a rigid slab, with imaginary modes and those under 50 cm⁻¹ raised to that, which understates the entropy of what is loosely bound.", "°C": [200, 300, 400], "forward": {"rev-vdW-DF2_zero_point_change_to_the_top_eV": -0.05, "rev-vdW-DF2_prefactor_over_the_top_at_300_°C_per_s": "9.3e+13", "log10_rate_constant_per_s": {"rev-vdW-DF2": [2.1, 4.3, 5.8], "r²SCAN+rVV10": [1.7, 4.0, 5.6], "optB88-vdW": [2.5, 4.6, 6.1], "RPBE": [1.4, 3.7, 5.3], "range": [1.1, 0.9, 0.8], "range_without_RPBE": [0.8, 0.6, 0.5]}}, "backward": {"rev-vdW-DF2_zero_point_change_to_the_top_eV": -0.01, "rev-vdW-DF2_prefactor_over_the_top_at_300_°C_per_s": "4.3e+13", "log10_rate_constant_per_s": {"rev-vdW-DF2": [-2.7, 0.3, 2.3], "r²SCAN+rVV10": [-3.3, -0.3, 1.9], "optB88-vdW": [-1.6, 1.1, 3.1], "RPBE": [-2.5, 0.4, 2.5], "range": [1.7, 1.4, 1.2], "range_without_RPBE": [1.7, 1.4, 1.2]}}}, "in_rev-vdW-DF2": {"apart": {"Ti(CH3)Cl3*": "Ti to 3 Si and 4 Ti; Cl to 1 Ti (×3)", "SiH3*": "Si to 3 Ti; H to 1 Ti (×2)", "Ti(CH3)Cl2*": "Ti to 3 Si and 4 Ti; C to 1 Ti; Cl to 1 Ti (×2)", "SiH3Cl*": "Si to 3 Ti; H to 1 Ti (×2); Cl to 1 Ti"}, "along_the_path": {"before": {"eV_against_the_top_on_the_structures_mesh": -1.25, "parting_Ti1–Cl6_Å": 2.3, "forming_Cl6–Si9_Å": 3.12, "bonded": "Ti to 1 Si and 2 Ti; C to 1 Ti; Cl to 1 Ti (×2); Cl to 3 Ti; Si to 3 Ti; H to 1 Ti (×2)"}, "top": {"eV_against_the_top_on_the_structures_mesh": 0.0, "parting_Ti1–Cl6_Å": 3.99, "forming_Cl6–Si9_Å": 2.34, "bonded": "Ti to 1 Si and 2 Ti; Cl to 1 Ti (×2); Cl to 2 Ti; Si to 3 Ti; H to 1 Ti (×2)"}, "after": {"eV_against_the_top_on_the_structures_mesh": 0.0, "parting_Ti1–Cl6_Å": 3.99, "forming_Cl6–Si9_Å": 2.34, "bonded": "Ti to 1 Si and 2 Ti; Cl to 1 Ti (×2); Cl to 2 Ti; Si to 3 Ti; H to 1 Ti (×2)"}}, "at_the_top": {"bonds_to_the_slab_Å": {"Ti1–Si(s)": [2.51], "Ti1–Ti(s)": [2.89, 3.09], "Cl6–Ti(s)": [2.46], "Cl7–Ti(s)": [2.5], "Cl8–Ti(s)": [2.54, 2.65], "Si9–Ti(s)": [2.52, 2.53, 2.96], "H11–Ti(s)": [1.85], "H12–Ti(s)": [1.84]}, "own_bonds_Å": {"Ti1–C2": 2.07, "Ti1–Cl7": 2.32, "Ti1–Cl8": 2.34, "Cl6–Si9": 2.34, "Si9–H10": 1.49, "Si9–H11": 1.66, "Si9–H12": 1.66}, "bader_charge_e": "not given, as its basins were doubtful", "work_function_eV": {"clean": 4.54, "with_it": 4.5}, "d_band_centre_of_the_bonded_atoms_when_clean_eV": 0.95, "moment_of_the_cell_μB": {"clean": 2.07, "with_it": 1.63}, "largest_move_of_a_slab_atom_Å": 0.34, "wavenumbers_cm-1": "53 66 76 89 93 103 110 125 147 171 175 190 215 232 262 313 320 324 381 399 472 503 532 709 715 1077 1300 1341 1349 1352 1403 1425 2139 2881 2972 3020", "structure_Å": "Ti1 0.00 0.00 2.18; C2 1.53 0.45 3.50; H3 2.47 0.77 3.04; H4 1.11 1.28 4.10; H5 1.72 -0.41 4.17; Cl6 3.30 -2.23 2.49; Cl7 -1.62 -1.62 2.50; Cl8 -1.59 1.70 1.90; Si9 5.25 -3.31 1.79; H10 5.70 -3.59 3.18; H11 6.21 -1.97 1.66; H12 4.59 -4.83 1.63; Ti(s) -1.72 -1.37 0.01; Ti(s) -0.12 1.67 -0.17; Si(s) 0.79 -0.74 -0.08; Ti(s) 3.18 -2.13 0.04; Ti(s) -3.20 1.60 -0.20; Ti(s) 4.76 -4.77 -0.21; Ti(s) 6.33 -2.14 -0.18"}}, "doubts": ["Some of these results are doubtful; see the notes after them."], "notes_on_the_results": {"doubts": ["Ti(CH3)Cl3* has no spin in r²SCAN+rVV10, which would make the slab a stronger magnet. Its energy includes rev-vdW-DF2's change with spin less the clean slab's, of -0.03 eV.", "Ti(CH3)Cl3* had the program's warning on its electronic state: unconfirmed state.", "SiH3* has no spin in r²SCAN+rVV10, which would make the slab a stronger magnet. Its energy includes rev-vdW-DF2's change with spin less the clean slab's, of -0.02 eV.", "SiH3* had the program's warning on its electronic state: unconfirmed state.", "Ti(CH3)Cl2* has no spin in r²SCAN+rVV10, which would make the slab a stronger magnet. Its energy includes rev-vdW-DF2's change with spin less the clean slab's, of -0.03 eV.", "Ti(CH3)Cl2* had the program's warning on its electronic state: unconfirmed state.", "SiH3Cl* has no spin in r²SCAN+rVV10, which would make the slab a stronger magnet. Its energy includes rev-vdW-DF2's change with spin less the clean slab's, of -0.01 eV.", "SiH3Cl* had the program's warning on its electronic state: unconfirmed state.", "The top has no spin in r²SCAN+rVV10, which would make the slab a stronger magnet. Its energy includes rev-vdW-DF2's change with spin less the clean slab's, of -0.01 eV.", "The top had the program's warning on its electronic state: unconfirmed state.", "The minimum just before the top, with the reactants side by side, lies 0.12 eV below them apart, so the barrier from there is that much higher."]}, "run_times": ["a search for a fragment's poses with the learned potential PET-MAD (98 atoms): 937 s on 16 vCPUs (Intel Xeon).", "a search for a step's saddles with the learned potential PET-MAD (102 atoms): 4,048 s on 16 vCPUs (AMD EPYC).", "rev-vdW-DF2 search for a saddle and its ends in our DFT code, with the learned potential PET-MAD choosing the steps, 2 runs (102 atoms): 979 to 7,239 s each on 16 vCPUs (Intel Xeon).", "rev-vdW-DF2 relaxation of a slab in our DFT code (90 atoms): 360 s on 16 vCPUs (AMD EPYC).", "rev-vdW-DF2 single point on a slab in our DFT code, with a search for lower electronic states, 4 runs (90 to 102 atoms): 38 to 9,352 s each on 16 vCPUs (AMD EPYC, Intel Xeon).", "r²SCAN+rVV10 single point on a slab in our DFT code, with a search for lower electronic states, 2 runs (90 to 102 atoms): 334 to 415 s each on 16 vCPUs (Intel Xeon).", "optB88-vdW single point on a slab in our DFT code, with a search for lower electronic states (90 atoms): 889 s on 16 vCPUs (AMD EPYC).", "RPBE single point on a slab in our DFT code, with a search for lower electronic states (90 atoms): 1,175 s on 16 vCPUs (AMD EPYC).", "searches for saddles and their ends with a learned potential, and not DFT (102 atoms): 19 s on one shared H100.", "rev-vdW-DF2 single point on a slab in our DFT code, with a search for lower electronic states (102 atoms): 1,517 s on 32 vCPUs (AMD EPYC).", "optB88-vdW single point on a slab in our DFT code, with a search for lower electronic states (102 atoms): 455 s on 32 vCPUs (AMD EPYC).", "RPBE single point on a slab in our DFT code, with a search for lower electronic states (102 atoms): 1,074 s on 32 vCPUs (Intel Xeon).", "rev-vdW-DF2 force constants of an adsorbate by finite differences in our DFT code, 2 runs (102 atoms): 1,574 to 1,601 s each on 16 vCPUs (AMD EPYC)."]}